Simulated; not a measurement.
{"material": "LaZn on ZnO(000-1)", "family": "contacts to zinc oxide and gallium oxide", "design": {"semiconductor": "ZnO", "face": "(000-1)", "contact": "LaZn"}, "name": "LaZn on ZnO(000-1)", "semiconductor": "ZnO", "semiconductor_face": "(000-1)", "contact": "LaZn", "contact_structure": "relaxed from COD 9008827", "contact_space_group": "Pm-3m", "spin": "none, so any magnetic order is left out", "terminating_element": null, "segregated_element": null, "method": "Periodic cells of alternating semiconductor and contact, each with two interfaces and its own orientation of the contact, which takes the strain. The learned potential PET-MAD chose each cell's endings and arrangement. Our DFT code then relaxed all but the semiconductor's middle in r²SCAN (PAW, 480 eV). A barrier joins r²SCAN's Fermi level to the bulk's HSE06 band edges through the electrostatic potential in that middle, with spin–orbit coupling in the valence edge. It is the named face's, and the interface energy is the mean of that face's and the opposite one's. The interface energy is against the bulk semiconductor and the strained contact, whose strain energy is the learned potential's, at the chemical potentials given, which are in the middle of any range that is left free, and against the pure element for any added atoms. That with no reservoir has each cell at the potentials that favour it least, of those that the two crystals allow. A relaxation has settled once its forces are under 0.12 eV/Å and the next step promises under 0.03 eV, or once they are under 0.35 eV/Å and two steps have gained under 0.03 eV.", "check_against_measurements": {"summary": "This method failed its comparison with measurements on such contacts. Against published electron barriers of 28 contacts on ZnO and β-Ga₂O₃, it was 0.57 eV off (root mean square), and 0.28 eV too low on average. The difference between two contacts was 0.75 eV off, which is worse than the 0.25 eV of predicting none, as it makes barriers vary with the metal far more than measured ones do. Compounds and interface energies are unchecked. That comparison came before the search was made to favour stoichiometric faces, and a rerun of most of its cases was still worse than predicting none. The calculated gaps of ZnO and β-Ga₂O₃ are only 2.50 and 4.19 eV, against a measured 3.35 (as quoted in Allen's thesis, University of Canterbury, 2008) and 4.88 (as quoted by Mock et al., Physical Review B 96, 245205, 2017), so hole barriers are probably too low. So these values are this method's, and aren't known to be a real contact's.", "properties": {}}, "notes": ["on this polar face the barrier is rough, as the potential's slope in the semiconductor's middle is followed in a straight line to the face", "every interface is clean and at 0 K; the search lets the outer 3 to 4 Å of each crystal mix, which for a reactive metal can take up most or all of the contact, as that may be only 11 Å thick", "the search is short and can miss the lowest arrangement, and the barriers have no image lowering or band bending", "the k-mesh is shifted to leave out the zone's centre, so states at a band's very edge aren't sampled; a negative barrier means that the Fermi level lies in the band, and its size is rough", "VASP supplied the band edges' small steps from the k-mesh to the true extrema, and the spin–orbit shift", "in choosing the cells, any more or less O than a stoichiometric face has was priced at whichever end of the semiconductor's range of chemical potentials favours it least", "the search could add or remove outer atoms, so the element that meets the contact needn't be the one that usually ends this face"], "caution": "Some of these results are doubtful; see the notes after them.", "electron_barrier_eV": 0.07, "hole_barrier_eV": 2.43, "hse06_band_gap_eV": 2.5, "interface_energy_J_per_m2": -3.53, "interface_energy_with_no_reservoir_J_per_m2": -2.78, "values_are": "means over the cells", "cells_without_a_result": 0, "barrier_standard_error_eV": 0.19, "barrier_standard_error_is": "from the 0.27 eV by which such a contact's cells usually scatter", "chemical_potentials_against_the_elements_eV": {"Zn": -0.34, "O": -2.94, "La": -0.34}, "cells": [{"contact_face": "(111)", "contact_strains_percent": [5.7, 5.7], "area_angstrom2": 27.3, "formula": "La8O32Zn32", "electron_barrier_eV": 0.02, "hole_barrier_eV": 2.48, "interface_energy_J_per_m2": -3.87, "rough_electron_barrier_at_the_opposite_face_eV": -0.47, "depth_of_the_deepest_atom_whose_bonding_differs_from_the_bulks_angstrom": 5.2, "k_mesh": [6, 6, 1], "largest_force_eV_per_angstrom": 0.046, "relaxation_settled": true, "thickest_mixed_layer_angstrom": 4.4, "contact_atoms": 13, "contact_atoms_over_3.6_angstrom_from_the_semiconductors": 2, "structure_from_the_learned_potential": {"lattice_angstrom": [[4.858, 2.805, 0.0], [-4.858, 2.805, 0.0], [0.385, -0.668, 38.727]], "species": ["O", "O", "La", "Zn", "O", "La", "O", "O", "O", "La", "La", "O", "Zn", "Zn", "Zn", "O", "O", "Zn", "Zn", "Zn", "Zn", "Zn", "Zn", "O", "O", "O", "Zn", "Zn", "Zn", "O", "O", "O", "Zn", "Zn", "Zn", "O", "O", "O", "Zn", "Zn", "Zn", "O", "O", "O", "Zn", "Zn", "Zn", "O", "O", "O", "Zn", "Zn", "Zn", "O", "O", "O", "Zn", "Zn", "Zn", "O", "O", "O", "La", "O", "O", "Zn", "La", "Zn", "La", "Zn", "La", "Zn"], "cartesian_positions_angstrom": [[-1.806, 1.764, -16.756], [0.922, 0.927, -16.809], [2.963, 2.184, -16.287], [1.329, 4.896, -15.608], [-2.332, 3.389, -14.498], [-0.29, 2.115, -14.499], [1.865, 3.383, -14.287], [-0.292, 5.269, -14.352], [0.85, 1.465, -12.433], [2.975, 2.12, -12.562], [1.328, 4.914, -12.476], [-1.378, 2.708, -12.155], [-0.29, 2.075, -10.596], [-0.367, 5.324, -9.7], [1.726, 3.3, -9.695], [-0.043, 5.632, -7.53], [1.58, 2.825, -7.528], [-3.066, 3.636, -8.035], [-1.612, 1.319, -7.855], [-0.334, 3.526, -7.914], [-1.613, 2.81, -5.666], [0.004, 0.001, -5.491], [1.618, 2.805, -5.49], [1.643, 0.926, -4.937], [-1.618, 0.954, -4.928], [-0.014, 3.735, -4.923], [1.619, 0.935, -2.929], [-1.619, 0.935, -2.929], [0.0, 3.74, -2.929], [-1.619, 2.805, -2.296], [0.0, 0.0, -2.296], [1.619, 2.805, -2.296], [-1.619, 2.805, -0.316], [0.0, 0.0, -0.316], [1.619, 2.805, -0.316], [1.619, 0.935, 0.316], [-1.619, 0.935, 0.316], [0.0, 3.74, 0.316], [1.619, 0.935, 2.296], [-1.619, 0.935, 2.296], [0.0, 3.74, 2.296], [-1.619, 2.805, 2.929], [0.0, 0.0, 2.929], [1.619, 2.805, 2.929], [-1.618, 2.801, 4.902], [-0.006, -0.003, 4.901], [1.618, 2.798, 4.901], [1.617, 0.927, 5.536], [-1.625, 0.933, 5.541], [0.002, 3.739, 5.539], [-3.244, 3.714, 7.502], [3.222, 3.739, 7.509], [0.012, 3.741, 7.506], [1.616, 2.776, 8.148], [-1.61, 2.809, 8.146], [4.842, 2.808, 8.154], [1.616, 2.679, 10.103], [4.739, 2.852, 10.11], [-1.502, 2.859, 10.098], [0.087, 3.776, 10.802], [3.148, 3.785, 10.788], [-3.24, 3.634, 10.837], [-3.217, 1.924, 12.507], [-1.557, 2.714, 13.907], [4.778, 2.844, 13.864], [0.187, 1.882, 14.404], [-1.375, 4.485, 15.17], [1.925, 4.451, 17.024], [0.349, 1.735, 17.734], [-1.276, 4.512, 18.604], [1.989, 4.481, 20.127], [0.342, 1.872, 21.022]]}, "structure_relaxed_in_r2scan": {"lattice_angstrom": [[4.858, 2.805, 0.0], [-4.858, 2.805, 0.0], [0.463, -0.695, 38.746]], "species": ["O", "O", "La", "Zn", "O", "La", "O", "O", "O", "La", "La", "O", "Zn", "Zn", "Zn", "O", "O", "Zn", "Zn", "Zn", "Zn", "Zn", "Zn", "O", "O", "O", "Zn", "Zn", "Zn", "O", "O", "O", "Zn", "Zn", "Zn", "O", "O", "O", "Zn", "Zn", "Zn", "O", "O", "O", "Zn", "Zn", "Zn", "O", "O", "O", "Zn", "Zn", "Zn", "O", "O", "O", "Zn", "Zn", "Zn", "O", "O", "O", "La", "O", "O", "Zn", "La", "Zn", "La", "Zn", "La", "Zn"], "cartesian_positions_angstrom": [[-1.842, 1.802, -16.752], [0.872, 0.955, -16.785], [2.941, 2.209, -16.25], [1.322, 4.937, -15.531], [-2.349, 3.446, -14.485], [-0.317, 2.131, -14.476], [1.859, 3.414, -14.244], [-0.304, 5.303, -14.311], [0.824, 1.48, -12.391], [2.959, 2.138, -12.524], [1.288, 4.911, -12.374], [-1.404, 2.7, -12.163], [-0.252, 2.042, -10.623], [-0.263, 5.39, -9.546], [1.701, 3.139, -9.51], [-0.387, 5.497, -7.529], [1.528, 3.204, -7.498], [-2.493, 3.32, -9.408], [-1.645, 1.421, -7.675], [-0.424, 3.523, -7.7], [-1.599, 2.798, -5.522], [0.03, 0.001, -5.584], [1.632, 2.779, -5.564], [1.636, 0.923, -4.94], [-1.608, 0.917, -4.904], [0.018, 3.747, -4.901], [1.619, 0.935, -2.929], [-1.619, 0.935, -2.929], [0.0, 3.74, -2.929], [-1.619, 2.805, -2.296], [0.0, 0.0, -2.296], [1.619, 2.805, -2.296], [-1.619, 2.805, -0.316], [0.0, 0.0, -0.316], [1.619, 2.805, -0.316], [1.619, 0.935, 0.316], [-1.619, 0.935, 0.316], [0.0, 3.74, 0.316], [1.619, 0.935, 2.296], [-1.619, 0.935, 2.296], [0.0, 3.74, 2.296], [-1.619, 2.805, 2.929], [0.0, 0.0, 2.929], [1.619, 2.805, 2.929], [-1.618, 2.801, 4.904], [-0.006, -0.003, 4.902], [1.618, 2.798, 4.904], [1.617, 0.927, 5.535], [-1.624, 0.932, 5.542], [0.002, 3.738, 5.538], [-3.245, 3.715, 7.505], [3.223, 3.737, 7.515], [0.013, 3.743, 7.51], [1.615, 2.776, 8.146], [-1.609, 2.809, 8.139], [4.842, 2.806, 8.155], [1.613, 2.684, 10.11], [4.746, 2.846, 10.123], [-1.509, 2.853, 10.096], [0.08, 3.77, 10.79], [3.15, 3.781, 10.767], [-3.235, 3.637, 10.815], [-3.212, 1.929, 12.526], [-1.618, 2.61, 14.061], [4.752, 2.837, 13.801], [0.234, 1.91, 14.275], [-1.43, 4.531, 15.117], [1.896, 4.574, 17.106], [0.33, 1.822, 17.768], [-1.275, 4.582, 18.505], [1.994, 4.468, 20.213], [0.352, 1.827, 20.994]]}}, {"contact_face": "(100)", "contact_strains_percent": [5.7, 1.7], "area_angstrom2": 45.4, "formula": "La19O45Zn52", "electron_barrier_eV": 0.12, "hole_barrier_eV": 2.38, "interface_energy_J_per_m2": -3.2, "rough_electron_barrier_at_the_opposite_face_eV": -0.7, "depth_of_the_deepest_atom_whose_bonding_differs_from_the_bulks_angstrom": 5.2, "k_mesh": [6, 4, 1], "largest_force_eV_per_angstrom": 0.246, "relaxation_settled": true, "thickest_mixed_layer_angstrom": 4.4, "contact_atoms": 31, "contact_atoms_over_3.6_angstrom_from_the_semiconductors": 16, "structure_from_the_learned_potential": {"lattice_angstrom": [[4.858, 2.805, 0.0], [-6.478, 5.61, 0.0], [4.533, -1.804, 42.772]], "species": ["Zn", "Zn", "Zn", "La", "La", "O", "O", "La", "O", "O", "O", "La", "O", "La", "Zn", "O", "O", "O", "O", "Zn", "Zn", "Zn", "Zn", "Zn", "Zn", "Zn", "Zn", "Zn", "O", "O", "O", "O", "O", "Zn", "Zn", "Zn", "Zn", "Zn", "O", "O", "O", "O", "O", "Zn", "Zn", "Zn", "Zn", "Zn", "O", "O", "O", "O", "O", "Zn", "Zn", "Zn", "Zn", "Zn", "O", "O", "O", "O", "O", "Zn", "Zn", "Zn", "Zn", "Zn", "O", "O", "O", "O", "O", "Zn", "Zn", "Zn", "Zn", "Zn", "O", "O", "O", "O", "O", "Zn", "Zn", "Zn", "Zn", "La", "O", "La", "La", "O", "O", "O", "O", "La", "La", "Zn", "Zn", "Zn", "Zn", "La", "La", "La", "Zn", "Zn", "Zn", "La", "La", "La", "Zn", "Zn", "Zn", "La", "La", "La"], "cartesian_positions_angstrom": [[-3.929, 7.43, -15.696], [-1.114, 3.202, -15.445], [3.5, 3.744, -14.49], [-1.014, 6.804, -13.393], [1.1, 2.475, -12.951], [0.364, 5.045, -12.554], [-5.399, 5.898, -12.316], [-2.38, 3.081, -12.307], [3.022, 3.605, -12.383], [-1.728, 6.456, -11.213], [-0.326, 2.707, -11.062], [4.47, 3.115, -10.489], [-3.179, 3.292, -10.153], [-0.335, 4.941, -10.224], [-3.08, 3.64, -8.236], [-0.284, 0.002, -7.726], [-3.154, 5.46, -7.553], [0.038, 5.499, -7.653], [-1.477, 2.721, -7.523], [2.241, 0.936, -8.921], [2.781, 3.592, -7.628], [-1.567, 6.559, -7.595], [0.34, 3.406, -7.504], [-3.287, 5.596, -5.559], [-1.645, 2.814, -5.477], [0.028, 5.606, -5.498], [0.013, 0.074, -5.629], [1.652, 2.774, -5.508], [1.612, 0.926, -4.93], [-3.248, 3.748, -4.928], [-1.623, 6.574, -5.054], [3.264, 3.744, -4.915], [-0.005, 3.745, -4.924], [1.619, 0.935, -2.929], [-3.239, 3.74, -2.929], [-1.619, 6.545, -2.929], [3.239, 3.74, -2.929], [0.0, 3.74, -2.929], [-3.239, 5.61, -2.296], [-1.619, 2.805, -2.296], [0.0, 5.61, -2.296], [0.0, 0.0, -2.296], [1.619, 2.805, -2.296], [-3.239, 5.61, -0.316], [-1.619, 2.805, -0.316], [0.0, 5.61, -0.316], [0.0, 0.0, -0.316], [1.619, 2.805, -0.316], [1.619, 0.935, 0.316], [-3.239, 3.74, 0.316], [-1.619, 6.545, 0.316], [3.239, 3.74, 0.316], [0.0, 3.74, 0.316], [1.619, 0.935, 2.296], [-3.239, 3.74, 2.296], [-1.619, 6.545, 2.296], [3.239, 3.74, 2.296], [0.0, 3.74, 2.296], [-3.239, 5.61, 2.929], [-1.619, 2.805, 2.929], [0.0, 5.61, 2.929], [0.0, 0.0, 2.929], [1.619, 2.805, 2.929], [-3.216, 5.596, 4.916], [-1.616, 2.816, 4.913], [-0.005, 5.616, 4.889], [-0.014, -0.042, 4.891], [1.601, 2.82, 4.887], [1.609, 0.932, 5.462], [-3.252, 3.725, 5.562], [-1.604, 6.53, 5.605], [3.239, 3.734, 5.507], [0.002, 3.76, 5.57], [1.55, 0.95, 7.388], [3.23, 3.711, 7.454], [-3.326, 3.677, 7.532], [0.029, 3.845, 7.531], [-1.544, 6.485, 7.593], [-3.273, 5.597, 7.996], [-1.629, 2.817, 8.031], [1.625, 2.786, 8.11], [-1.628, 8.402, 8.132], [0.016, 5.6, 8.46], [-3.752, 5.848, 9.822], [-1.156, 2.699, 9.866], [4.594, 2.983, 10.1], [1.566, 2.574, 10.105], [0.376, 5.67, 11.297], [-2.291, 3.516, 11.367], [-3.188, 6.686, 12.65], [-0.686, 2.225, 12.675], [-0.88, 6.741, 12.934], [0.645, 4.116, 13.017], [1.32, 1.429, 13.857], [3.618, 3.037, 13.862], [-5.669, 5.052, 14.919], [1.624, 3.56, 14.965], [-2.285, 4.195, 15.58], [-0.728, 2.133, 16.87], [-3.22, 6.524, 16.89], [0.715, 5.9, 17.234], [-1.736, 4.442, 18.632], [1.948, 3.291, 18.71], [-5.747, 5.464, 18.74], [0.672, 5.864, 20.279], [-0.613, 2.076, 20.554], [-3.171, 6.677, 20.464], [-1.874, 4.432, 22.276], [1.844, 3.466, 22.225], [-5.579, 5.308, 22.281], [0.53, 5.869, 24.185], [-0.574, 1.992, 23.923], [-3.049, 6.823, 24.128], [-1.84, 4.408, 25.719], [1.866, 3.384, 25.633], [-5.545, 5.552, 25.943]]}, "structure_relaxed_in_r2scan": {"lattice_angstrom": [[4.858, 2.805, 0.0], [-6.478, 5.61, 0.0], [4.439, -1.659, 42.969]], "species": ["Zn", "Zn", "Zn", "La", "La", "O", "O", "La", "O", "O", "O", "La", "O", "La", "Zn", "O", "O", "O", "O", "Zn", "Zn", "Zn", "Zn", "Zn", "Zn", "Zn", "Zn", "Zn", "O", "O", "O", "O", "O", "Zn", "Zn", "Zn", "Zn", "Zn", "O", "O", "O", "O", "O", "Zn", "Zn", "Zn", "Zn", "Zn", "O", "O", "O", "O", "O", "Zn", "Zn", "Zn", "Zn", "Zn", "O", "O", "O", "O", "O", "Zn", "Zn", "Zn", "Zn", "Zn", "O", "O", "O", "O", "O", "Zn", "Zn", "Zn", "Zn", "Zn", "O", "O", "O", "O", "O", "Zn", "Zn", "Zn", "Zn", "La", "O", "La", "La", "O", "O", "O", "O", "La", "La", "Zn", "Zn", "Zn", "Zn", "La", "La", "La", "Zn", "Zn", "Zn", "La", "La", "La", "Zn", "Zn", "Zn", "La", "La", "La"], "cartesian_positions_angstrom": [[-3.846, 7.361, -15.613], [-1.048, 3.087, -15.382], [3.59, 3.661, -14.411], [-0.938, 6.654, -13.239], [1.133, 2.469, -12.799], [0.435, 4.923, -12.386], [-5.381, 5.818, -12.285], [-2.344, 3.076, -12.124], [3.083, 3.58, -12.41], [-1.683, 6.312, -11.108], [-0.312, 2.614, -10.907], [4.504, 3.02, -10.463], [-3.168, 3.355, -10.085], [-0.226, 4.843, -9.944], [-3.036, 3.736, -8.168], [-0.383, 0.191, -7.678], [-2.971, 5.589, -7.563], [0.093, 5.72, -7.606], [-1.576, 2.577, -7.566], [2.293, 0.876, -8.865], [2.468, 3.501, -7.899], [-1.446, 6.797, -7.521], [0.372, 2.102, -7.633], [-3.264, 5.601, -5.56], [-1.618, 2.819, -5.57], [0.071, 5.557, -5.586], [-0.045, 0.116, -5.477], [1.574, 2.797, -5.566], [1.631, 0.919, -4.897], [-3.226, 3.746, -4.934], [-1.591, 6.592, -5.05], [3.165, 3.751, -4.899], [-0.033, 3.756, -4.885], [1.619, 0.935, -2.929], [-3.239, 3.74, -2.929], [-1.619, 6.545, -2.929], [3.239, 3.74, -2.929], [0.0, 3.74, -2.929], [-3.239, 5.61, -2.296], [-1.619, 2.805, -2.296], [0.0, 5.61, -2.296], [0.0, 0.0, -2.296], [1.619, 2.805, -2.296], [-3.239, 5.61, -0.316], [-1.619, 2.805, -0.316], [0.0, 5.61, -0.316], [0.0, 0.0, -0.316], [1.619, 2.805, -0.316], [1.619, 0.935, 0.316], [-3.239, 3.74, 0.316], [-1.619, 6.545, 0.316], [3.239, 3.74, 0.316], [0.0, 3.74, 0.316], [1.619, 0.935, 2.296], [-3.239, 3.74, 2.296], [-1.619, 6.545, 2.296], [3.239, 3.74, 2.296], [0.0, 3.74, 2.296], [-3.239, 5.61, 2.929], [-1.619, 2.805, 2.929], [0.0, 5.61, 2.929], [0.0, 0.0, 2.929], [1.619, 2.805, 2.929], [-3.214, 5.579, 4.918], [-1.616, 2.806, 4.918], [0.016, 5.591, 4.891], [-0.007, -0.045, 4.894], [1.593, 2.802, 4.894], [1.619, 0.917, 5.468], [-3.246, 3.713, 5.577], [-1.591, 6.512, 5.565], [3.234, 3.72, 5.492], [-0.002, 3.742, 5.588], [1.586, 0.898, 7.409], [3.218, 3.674, 7.441], [-3.303, 3.672, 7.569], [0.006, 3.797, 7.572], [-1.491, 6.47, 7.545], [-3.224, 5.589, 8.007], [-1.63, 2.765, 8.068], [1.609, 2.748, 8.107], [-1.625, 8.377, 8.067], [0.031, 5.576, 8.434], [-3.284, 6.178, 9.821], [-1.312, 2.404, 9.92], [4.576, 2.841, 10.062], [1.371, 2.438, 10.074], [0.329, 5.781, 11.3], [-2.286, 3.515, 11.263], [-3.193, 6.85, 12.728], [-0.751, 2.433, 12.784], [-0.878, 6.891, 12.973], [0.626, 4.275, 13.041], [1.287, 1.597, 13.924], [3.597, 3.188, 13.905], [-5.656, 5.207, 14.971], [1.62, 3.698, 15.038], [-2.385, 4.275, 15.706], [-0.775, 2.256, 17.038], [-3.161, 6.596, 16.997], [0.726, 5.968, 17.41], [-1.732, 4.544, 18.864], [1.904, 3.286, 18.786], [-5.735, 5.581, 18.777], [0.699, 5.894, 20.436], [-0.695, 2.108, 20.645], [-3.123, 6.788, 20.591], [-1.824, 4.508, 22.448], [1.821, 3.52, 22.42], [-5.572, 5.372, 22.362], [0.554, 5.921, 24.318], [-0.641, 2.041, 24.148], [-3.08, 6.85, 24.247], [-1.853, 4.453, 25.924], [1.845, 3.398, 25.859], [-5.599, 5.536, 25.991]]}}], "notes_on_the_results": {"notes": ["in cells 1 and 2 one or more of the contact's atoms have at least four O neighbours, as in their oxide, which the mixed layer's thickness can miss; the barrier is that of this reacted interface", "at electron barriers under 0.37 eV the Fermi level is inside r²SCAN's own conduction band, whose electrons may hold the barrier up", "in all of its cells the two crystals have mixed, so the interface isn't abrupt: the barrier there is that of the mixed layer found, and not of the contact's own crystal and face, and the interface energy includes the heat of that reaction, as far as this thin cell and short search let it go", "the search could add or remove atoms at the chemical potentials given, as if from a reservoir, and the interface energy includes what that gained; had the two crystals been their only source, with pure elements left over, the same cells would give −2.78 J/m², or less if those elements reacted in turn"]}, "run_times": ["structure search with the learned potential PET-MAD, 2 runs (72 to 116 atoms): 380 to 564 s each on 16 vCPUs (AMD EPYC).", "r²SCAN relaxation in our DFT code, 2 runs (72 to 116 atoms): 161 to 511 s each on 16 vCPUs (Intel Xeon).", "r²SCAN single point in our DFT code (72 atoms): 222 s on 16 vCPUs (Intel Xeon).", "r²SCAN single point in our DFT code (116 atoms): 178 s on 16 vCPUs (Intel Xeon)."]}